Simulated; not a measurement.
{"formula": "ZnCoF6", "space_group": "R-3", "property": "electronic permittivity and Born charges", "method": {"name": "HSE06 perturbation theory, with the ions held, on the structure from r²SCAN+U (U = 2.3 eV on Co), in its magnetic order", "program": "dft", "known_error": "In our tests of HSE06 on 15 magnetic insulators, beside four in which it gave no value or didn't finish, the electronic permittivity was typically 6% from the measured one, and no crystal's mean error was much over 10%, except in two compounds of Eu, whose values were 20 and 51% too high."}, "notes": ["The indices and the reflectance, at normal incidence, hold well below the gap and above the vibrations, and the polarisability is by Clausius and Mossotti's relation. A single permittivity is a mean over directions, and the single index and the reflectance follow from the mean electronic permittivity. The principal indices are listed lowest first, and the birefringence is their spread.", "Tensors have x along a and y in the plane of a and b, and a Born tensor is that of the atom at its site's listed position, with a row for each direction of the field.", "The structure's stability wasn't tested in HSE06.", "The remaining notes are on the crystal's structure and ground state.", "In our tests on five chlorides and bromides, the gap in r²SCAN with a U was up to 1.5 eV too narrow. We have tested no fluoride, whose gap may be several eV too narrow.", "r²SCAN+U can choose the wrong magnetic order, or give one to a crystal that really has none."], "structure": {"cell": {"a": 4.887, "c": 13.047}, "sites": [["Zn", "3a", 0, 0, 0], ["Co", "3b", 0, 0, 0.5], ["F", "18f", 0.0201, 0.3097, 0.5787]], "relaxed_in": "r²SCAN+U (U = 2.3 eV on Co)", "starting_structure": "a calculated one from the Materials Project"}, "values": {"electronic_permittivity": 3.07, "refractive_index": 1.75, "principal_refractive_indices": [1.741, 1.741, 1.773], "birefringence": 0.032, "reflectance_below_the_gap": 0.075, "electronic_polarisability_Å3_per_formula_unit": 8.76, "electronic_permittivity_tensor": [[3.03, 0, 0], [0, 3.03, 0], [0, 0, 3.14]], "born_charges_e": [{"site": "Zn", "mean": 2.82, "tensor": [[2.72, -0.51, 0], [0.51, 2.72, 0], [0, 0, 3.03]]}, {"site": "Co", "mean": 3.36, "tensor": [[3.3, 0.42, 0], [-0.42, 3.3, 0], [0, 0, 3.47]]}, {"site": "F", "mean": -1.03, "tensor": [[-0.55, 0.24, 0.16], [0.21, -1.46, -0.79], [0.18, -0.79, -1.08]]}]}, "ground_state": {"method": "r²SCAN+U", "program": "dft", "energy_above_hull_meV_per_atom": 0, "magnetic_order": "antiferromagnetic"}, "run_times": {"this_property": ["HSE06 single point (16 atoms, 32 k-points, spin-polarised): 89 s on 16 vCPUs (AMD EPYC).", "HSE06 DFPT permittivity and Born charges with their ground state (16 atoms, 32 k-points, further k-points of its own for the field's response, spin-polarised): 2.7 min on 32 vCPUs (AMD EPYC).", "Together these used 1.9 vCPU-hours."]}}